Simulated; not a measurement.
{"formula": "SnSe2", "space_group": "P-3m1", "property": "point defect", "of": {"defect": "interstitial Sn"}, "method": {"name": "HSE06 supercell at one k-point, with the atoms held where r²SCAN+rVV10 left them after a search in PBEsol, and corrected for its size", "program": "VASP 6.6.1, with our DFT code for the band gap and the permittivities, and pydefect 0.10.1 for the correction", "known_error": "This sort of defect wasn't checked systematically, but donors' levels deeper than 0.1 eV were 0.3 eV from measured ones on average, and anion vacancies' 0.5 eV."}, "notes": ["Charges from +4 to 0 were calculated, in a supercell of 54 atoms whose images lie 11.5 Å apart. There, at one mean-value k-point, away from Γ, VASP relaxed 22 defect structures with PBEsol, and then, with r²SCAN+rVV10, the best at each charge that the defect held. A relaxation stops, often at its first step in the second functional, once it is predicted to gain under 4 meV more in the first or 8 meV in the second, and that gain is counted. One that runs out of steps may have up to 50 meV left. The size correction (after Kumagai and Oba) uses a static permittivity of 8 to 21 by axis.", "Only the nearest neighbours are listed, so longer bonds may be left out.", "A shallow level's depth isn't the hybrid's own, since the model takes its mass and permittivity from the study in r²SCAN."], "caution": "Some of these results are doubtful; see the notes after them.", "values": {"host_band_gap_eV": 1.3, "stable_charges": [4, 2, 1, 0], "further_charges_may_be_stable": true, "transition_levels": [{"charges": "+4/+2", "above_valence_band_eV": 0.57, "below_conduction_band_eV": 0.73}, {"charges": "+2/+1", "above_valence_band_eV": 1.22, "below_conduction_band_eV": 0.08, "kind": "shallow donor"}, {"charges": "+1/0", "above_valence_band_eV": 1.28, "below_conduction_band_eV": 0.02, "kind": "shallow donor"}]}, "structure": {"cell": {"a": 3.825, "c": 6.232}, "sites": [["Sn", "1a", 0, 0, 0], ["Se", "2d", "1/3", "2/3", 0.2529]], "relaxed_in": "r²SCAN+rVV10", "starting_structure": "a measured one from the Crystallography Open Database"}, "ground_state": {"method": "r²SCAN+rVV10", "program": "our DFT code", "energy_above_hull_meV_per_atom": 0, "magnetic_order": "none"}, "notes_on_the_results": {"notes": ["VASP then ran HSE06 on four of the defect's structures and on the perfect cell, with the atoms held. Those are the states that were stable in r²SCAN or might become so, and the hybrid hasn't tested any other charge. The valence-band top is the perfect cell's highest level, moved by r²SCAN's step from its k-point to the true top, and the gap of 1.3 eV is HSE06's by our DFT code. These values leave out spin–orbit coupling, which narrows the ground state's gap by 0.03 eV.", "As the Fermi level rises through the gap, the defect's charge goes from +4 to +2, then +1, then 0. (+4/+2) lies 0.57 eV above the valence-band top and 0.73 eV below the conduction-band bottom. It takes more than one electron at once, but there the charge +3 lies 0.02 eV higher, so near that a negative U isn't shown. (+2/+1) is shallow: no deeper state of its electron was found, and a hydrogen-like model with a calculated band mass of 0.34 free-electron masses binds it by roughly 0.08 eV. (+1/0) is shallow: no deeper state of its electron was found, and a hydrogen-like model with a calculated band mass of 0.34 free-electron masses binds it by roughly 0.02 eV. No negative state was found to be stable in the gap.", "Counting from the valence-band top, the study from r²SCAN+rVV10's energies, in the same gap, has (+4/+2) at 0.52 eV; (+2/+1) shallow, about 0.08 eV from the conduction-band bottom by a hydrogen-like model; (+1/0) shallow, about 0.02 eV from the conduction-band bottom by a hydrogen-like model.", "At a charge of +2, it has 6 Se at 2.80 Å. At a charge of +4, it has 6 Se at 2.70 Å.", "In HSE06 some of the charge is in a band at a charge of +1, so that state is left out.", "No run was made at a negative charge, since the search stops where PBEsol shows no level of the defect's own for more electrons, so such a state isn't ruled out.", "These further numbers aren't settled. A state at a charge of +1 isn't counted, since some of the charge is in a band. If it is counted, then by HSE06's own states, at +4, +3, +2 and +1, (+2/+1) lies 0.02 eV inside the conduction band. The energy of so spread an electron depends on the cell. At its one k-point, the perfect crystal's lowest empty level lies 0.31 eV above the conduction-band bottom, and the electron gains up to 0.09 eV by exchange with itself.", "The remaining notes are on the crystal's structure and ground state.", "At its size, the gap in r²SCAN+rVV10 is typically 20 to 40% too narrow, by our tests, and can be under half the real one."]}, "run_times": {"this_property": ["Our DFT code, r²SCAN single point, 2 runs (3 atoms): 4 s (144 k-points) and 5 s (576 k-points) on 4 vCPUs (AMD EPYC).", "Our DFT code, r²SCAN single point with band energies, 4 runs (3 atoms): from 4 s (320 k-points, bands at 36 k-points) to 6 s (320 k-points, bands at 192 k-points) on 4 vCPUs (AMD EPYC), summing to 19 s.", "Our DFT code, HSE06 single point with band energies (3 atoms, 240 k-points, bands at 5 k-points): 42 s on 16 vCPUs (AMD EPYC).", "Our DFT code, r²SCAN DFPT Γ-point phonons, permittivity and Born charges with their ground state (3 atoms, 320 k-points, 320-point k-mesh for the density and further k-points of its own for the field's response): 48 s on 4 vCPUs (AMD EPYC).", "pydefect, finite-size charge corrections, 23 runs: 2 to 3 s each on 4 vCPUs, summing to 51 s.", "Its runs, timed or not, include those on the perfect crystal, and the semilocal search for the defect's structures."]}}